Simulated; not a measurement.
{"formula": "Ag4Ga5Al", "space_group": "P2/m", "property": "relaxed structure and formation energy", "method": {"name": "r²SCAN", "program": "dft", "known_error": "On alloys and other crystals with few anions or none in our tests, it missed measured formation enthalpies by 0.05 eV per atom and volumes by 1.5% on average. Its competing phases and elements may have used any of our builds. Put on one zero, their energies agreed within 0.13 meV per atom in nine of ten, but about one magnetic run in fifty ended in another state."}, "notes": ["A learned potential took the relaxation's first steps, and DFT finished it. No distortion of lower symmetry was looked for, except any that an order of spins or orbitals brings, so the crystal may be unstable against one.", "The hull is built from a list of measured and predicted phases of these elements, in the same method. Most of those were relaxed by a learned potential and then loosely by DFT, which in a few left the potential's cell as it was.", "In our tests the cohesive energies of 22 transition metals missed by 0.4 eV per atom on average, and a compound carries its elements' errors in proportion.", "The states at the Fermi level are averaged over about 0.1 eV.", "A label such as Ag1 counts that element's sites, in the structure's order.", "The formation energy is relative to fcc Ag, α-Ga and fcc Al.", "Our list of phases has no other structure of this formula, so none was compared."], "caution": "Some of these results are doubtful; see the notes after them.", "values": {"formation_energy_eV_per_atom": 0.068, "energy_above_hull_meV_per_atom": 99, "cohesive_energy_eV_per_atom": 2.86, "band_gap_eV": 0.0, "states_at_fermi_level_per_eV_per_atom": 0.29, "unenhanced_sommerfeld_coefficient_mJ_per_K2_per_mol_of_atoms": 0.67, "density_g_per_cm3": 7.8, "volume_Å3_per_atom": 17.18, "magnetic_order": "none", "dimensions_of_bonding": 3, "is_polar": false, "nearest_neighbours_Å": {"Ag–Ga": 2.72, "Ag–Ag": 2.82, "Al–Al": 2.82, "Ga–Ga": 2.82}, "neighbours": {"Ag1": "6 Ga (2 at 2.72 and 4 at 2.87 Å) and 4 Ag (2 at 2.82 and 2 at 2.94 Å)", "Ag2": "4 Ag (2 at 2.82 and 2 at 2.94 Å) and 8 Ga (4 at 2.85, 2 at 2.88 and 2 at 2.90 Å) [cuboctahedron]", "Ga1": "4 Ga (2 at 2.82 and 2 at 2.94 Å) and 8 Ag (4 at 2.88 and 4 at 2.90 Å) [cuboctahedron]", "Ga2": "6 Ag (2 at 2.72 and 4 at 2.85 Å) and 4 Ga (2 at 2.82 and 2 at 2.94 Å)", "Ga3": "4 Ga (2 at 2.82 and 2 at 2.94 Å), 4 Al (2 at 2.83 and 2 at 2.84 Å) and 4 Ag at 2.87 Å [cuboctahedron]", "Al": "4 Al (2 at 2.82 and 2 at 2.94 Å) and 8 Ga (4 at 2.83 and 4 at 2.84 Å) [cuboctahedron]"}, "shortest_distances_of_other_pairs_Å": {"Ag–Al": 3.99}, "lowest_mixture_of_other_formulas": [{"formula": "Ag4Al", "space_group": "P2_13", "share_of_atoms": 0.5, "formation_energy_eV_per_atom": -0.062, "structure_is_by_analogy": true}, {"formula": "Ga", "share_of_atoms": 0.5}], "energy_above_that_mixture_meV_per_atom": 99}, "structure": {"cell": {"a": 2.943, "b": 2.817, "c": 20.723, "beta": 89.97}, "sites": [["Ag", "2m", -0.0003, 0, 0.6926], ["Ag", "2m", 0.4939, 0, 0.9013], ["Ga", "1b", 0, 0.5, 0], ["Ga", "2n", 0.0076, 0.5, 0.195], ["Ga", "2n", 0.5002, 0.5, 0.4048], ["Al", "1c", 0, 0, 0.5]], "relaxed_in": "r²SCAN", "before_relaxation": {"source": "a calculated one from the Alexandria database", "space_group": "P2/m", "cell": {"a": 3.07, "b": 2.818, "c": 20.609, "beta": 91.97}, "sites": [["Ag", "2m", 0.0859, 0, 0.6956], ["Ag", "2m", 0.3751, 0, 0.8997], ["Ga", "1b", 0, 0.5, 0], ["Ga", "2n", 0.2759, 0.5, 0.2027], ["Ga", "2n", 0.4767, 0.5, 0.4038], ["Al", "1c", 0, 0, 0.5]]}}, "notes_on_the_results": {"notes": ["The crystal's relaxation moved far from the starting structure.", "The crystal's structure is within 0.1 Å of space group Pmmm.", "No lower state came from starting with parallel spins."]}, "run_times": {"relaxation_and_ground_state": ["The learned potential PET-MAD, first guess at the structure, which DFT may not use (10 atoms): 11 s on 4 vCPUs (Intel Xeon).", "r²SCAN single point, 2 runs (10 atoms): 13 s (56 k-points, spin-polarised) and 17 s (200 k-points, light settings) on 4 vCPUs.", "r²SCAN single point, 3 runs (10 atoms): from 8 s (200 k-points, spin-polarised, light settings) to 10 s (572 k-points) on 16 vCPUs (AMD EPYC), summing to 27 s.", "r²SCAN relaxation, 2 runs (10 atoms): 37 s (224 k-points, 16 steps) and 58 s (572 k-points, 13 steps) on 16 vCPUs (AMD EPYC).", "r²SCAN single point with band energies (10 atoms, 264 k-points, bands at 336 k-points): 15 s on 16 vCPUs (AMD EPYC).", "Together these used 39 vCPU-minutes."]}}